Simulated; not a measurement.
{"formula": "BaNd2PtO5", "space_group": "P4/mbm", "property": "large polarons", "method": {"name": "r²SCAN, by Fröhlich's model and Feynman's solution of it, from the band masses, the Born charges and the vibrations at Γ", "program": "our DFT code", "known_error": "In our tests on six simple semiconductors and halides, the electrons' coupling lay within 20% of the value that follows from measurements in five (listed by Devreese, arXiv:cond-mat/0004497) and was half of it in CuCl (whose measured phonon we took from memory), and holes, edges of d or f bands and compounds of Pb, Bi or Po weren't tested; none of those tests used our PAW files with 4f in the core."}, "notes": ["Spin–orbit coupling is left out. Where an edge is made of the levels of Pt, other than s levels, it can change that carrier's mass severalfold, and the other values change with the mass.", "With 4f held in the core, the band edges are those of the other electrons, and the real crystal may have a 4f level between them.", "Masses are in electron masses, at the polar phonons' energy from each band edge, and α is the Fröhlich coupling. The model leaves out short-range forces, which can trap a carrier whatever its α.", "The remaining notes are on the crystal's structure and ground state.", "Nd is calculated as trivalent, with its 4f electrons held in the core, so their moment and levels are left out. Its PAW file is pslibrary's, regenerated with an added f projector that was set by agreement with VASP.", "The gap in r²SCAN is usually too narrow, but the 4f levels that are left out, above all Pr's and Tb's, can really lie inside a wide gap, and make the real one narrower still.", "With spin–orbit coupling a gap in r²SCAN is usually too narrow, so it needn't be nearer the real one than the gap without.", "The ground state's values with spin–orbit coupling are our DFT code's without it, plus the changes that VASP finds in r²SCAN, since our DFT code can't add it with our PAW files that hold 4f electrons in the core."], "caution": "The crystal's structure or ground state is in some doubt; see the notes after the results.", "values": {"electron_frohlich_coupling": 2.28, "electron_polaron_binding_meV": 106, "electron_polaron_mass_m_e": 1.1, "hole_frohlich_coupling": 4.6, "hole_polaron_binding_meV": 223, "hole_polaron_mass_m_e": null, "mean_longitudinal_polar_phonon_meV": 45}, "structure": {"cell": {"a": 6.781, "c": 5.937}, "sites": [["Ba", "2a", 0, 0, 0], ["Nd", "4h", 0.1732, 0.6732, 0.5], ["Pt", "2d", 0, 0.5, 0], ["O", "2b", 0, 0, 0.5], ["O", "8k", 0.3603, 0.8603, 0.2525]], "relaxed_in": "r²SCAN", "starting_structure": "a measured one from the Crystallography Open Database"}, "ground_state": {"method": "r²SCAN", "program": "our DFT code", "energy_above_hull_meV_per_atom": 0, "magnetic_order_without_4f_moments": "none"}, "notes_on_the_results": {"notes": ["ε∞ is 5.22 and ε₀ is 24.0, and 1/ε∞ − 1/ε₀, as a mean over directions, is 0.150. The longitudinal polar modes that screen most lie between 17 and 85 meV. One mean stands for them only roughly.", "Electrons, at M: the conductivity mass is 0.71, and α uses ⟨√m⟩² = 0.70, over 2 bands. Summed over the polar modes, α is 2.28, and with a mean phonon of 45 meV the length √(ħ/2mω) is 11.0 Å. The polaron is bound by 106 meV, and its mass is 1.1. The bands' mixing, which is left out, would make the polaron heavier.", "Holes, at Z: the conductivity mass is 2.5, and α uses ⟨√m⟩² = 2.9. Summed over the polar modes, α is 4.60, and with a mean phonon of 45 meV the length √(ħ/2mω) is 5.4 Å. The polaron is bound by 223 meV, and its mass is 9.5. With the band's anisotropy, the coupling adds to the polaron's mass, to first order, as α = 5.40 would in a round band. By direction and band, the masses run from about 1.4 to 6.5 or more, so one mass stands for them only roughly. So heavy a carrier, with so short a length, may really be a small polaron, which this model doesn't describe. The band is no ellipsoid, and by a rough estimate its warping could change the polaron's mass by over a fifth. So the polaron's mass counts as no value.", "Each band within 0.12 eV of an edge is calculated out to 0.4 Å⁻¹ from it, and interpolated smoothly between the calculated directions. The conductivity mass is from the carriers' mean squared speed in those bands, by Boltzmann's weights. Their kT is set to two fifths of the phonons' energy, so that a parabolic band's current would be carried at that energy.", "For the coupling and the range of masses, a band is taken as a parabola in each direction, which understates α and the polaron's mass where it flattens further out. Where it doesn't reach the phonons' energy, the parabola is fitted where it comes nearest to that, and is rough. In the coupling, a split-off band counts by its Boltzmann factor at 300 K, or is left out if it's over 0.04 eV away and flat in some direction. A polaron's mass is the conductivity mass times the factor that Feynman's whole solution gives for the ellipsoid that best fits its band.", "The remaining notes are on the crystal's structure and ground state.", "The crystal's relaxation began in space group P-4b2 with 18 atoms in the primitive cell, and ended within 0.03 Å of the higher symmetry of space group P4/mbm.", "The ground state's band edges weren't searched for again with spin–orbit coupling, so its gap with that may be too wide."]}, "run_times": {"this_property": ["Our DFT code, r²SCAN DFPT Γ-point phonons, permittivity and Born charges with their ground state (18 atoms, 36 k-points, 128-point k-mesh for the field's response in a reduced basis): 12 min on 16 vCPUs (Intel Xeon).", "Our DFT code, r²SCAN single point with band energies, 2 runs (18 atoms, 36 k-points, bands at 49 k-points): 10 to 21 s each on 16 vCPUs.", "Our DFT code, r²SCAN single point with band energies, 2 runs (18 atoms, 36 k-points): 20 s (bands at 4 k-points) and 25 s (bands at 10 k-points) on 4 vCPUs (Intel Xeon).", "Together these used 3.4 vCPU-hours."]}}